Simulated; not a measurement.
{"formula": "BaNi3Zn2", "space_group": "P6/mmm", "property": "Bader charges", "method": {"name": "r²SCAN, with Bader's analysis of the density", "program": "our DFT code", "known_error": "In our tests on over 100 crystals, our DFT code's and VASP's mean charges of an element differed by 0.01 e in the median, and by about 0.3 e at most, in perchlorates, where our DFT code's match a calculation with all the electrons."}, "notes": ["A Bader charge is not an oxidation state: in a salt it's usually smaller, and in an alloy it also counts how the atoms share the space.", "Our own script averages the atoms' charges, and gives any maximum of the density on a bond between two like atoms of a non-metal or metalloid to those atoms.", "Electrons between the atoms, as in an electride, count as an atom's unless the density has a maximum there."], "structure": {"cell": {"a": 5.422, "c": 3.816}, "sites": [["Ba", "1a", 0, 0, 0], ["Ni", "3g", 0.5, 0, 0.5], ["Zn", "2c", "1/3", "2/3", 0]], "relaxed_in": "r²SCAN", "starting_structure": "a calculated one from the Alexandria database"}, "values": {"mean_charges_e": {"Ba": 1.13, "Ni": -0.37, "Zn": -0.01}, "mean_basin_volumes_Å3": {"Ba": 23.0, "Ni": 15.5, "Zn": 13.9}}, "ground_state": {"method": "r²SCAN", "program": "our DFT code", "energy_above_hull_meV_per_atom": 70, "magnetic_order": "none"}, "run_times": {"this_property": ["Our DFT code, r²SCAN single point with Bader charges (6 atoms, 1,053 k-points): 19 s on 4 vCPUs (AMD EPYC)."]}}